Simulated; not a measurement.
{"formula": "Ca3SnSe4", "space_group": "P4/mmm", "property": "spin–orbit splittings at the band edges", "method": {"name": "r²SCAN with spin–orbit coupling", "program": "dft", "known_error": "In our tests on 11 semiconductors with no atom heavier than tellurium, r²SCAN's split-off energies were typically 5% under the measured ones (in Carrier and Wei, arXiv:cond-mat/0403409), while its gaps are usually too narrow, and its spin splittings have had only one test against measurement (Sakano et al., arXiv:1205.3005)."}, "notes": ["The bands, and so the gap, were made self-consistent with spin–orbit coupling, with no atom moved.", "The crystal has an inversion, which with time reversal keeps every level twofold, so no band's spins are split."], "caution": "The crystal's structure or ground state is in some doubt; see the notes after the results.", "structure": {"cell": {"a": 4.193, "c": 11.908}, "sites": [["Ca", "1a", 0, 0, 0], ["Ca", "2h", 0.5, 0.5, 0.2494], ["Sn", "1b", 0, 0, 0.5], ["Se", "1c", 0.5, 0.5, 0], ["Se", "1d", 0.5, 0.5, 0.5], ["Se", "2g", 0, 0, 0.2478]], "relaxed_in": "r²SCAN+rVV10", "starting_structure": "a calculated one, made by putting other elements into a structure from the Materials Project or the Crystallography Open Database and relaxing it with the learned potential PET-OMat"}, "values": {"r²SCAN_gap_without_the_coupling_eV": 0.51, "r²SCAN_gap_with_the_coupling_eV": 0.46, "valence_top_at": "X", "conduction_bottom_at": "X", "valence_spin_splitting_meV": 0, "valence_spin_splitting_coefficient_α_eV_Å": 0, "conduction_spin_splitting_meV": 0, "conduction_spin_splitting_coefficient_α_eV_Å": 0}, "ground_state": {"method": "r²SCAN+rVV10", "program": "dft", "energy_above_hull_meV_per_atom": 22, "magnetic_order": "none"}, "notes_on_the_results": {"notes": ["Without the coupling, neither edge is a threefold level that lies clear of the other bands, so no split-off energy is given.", "The remaining notes are on the crystal's structure and ground state.", "In r²SCAN+rVV10, a gap as narrow as this crystal's is often half the real one, or less."]}, "run_times": {"this_property": ["r²SCAN single point, 2 runs (8 atoms): 8 s (50 k-points) and 12 s (196 k-points) on 4 vCPUs (AMD EPYC).", "r²SCAN single point with band energies, 4 runs (8 atoms, 50 k-points): from 8 s (bands at 8 k-points) to 14 s (bands at 42 k-points) on 4 vCPUs (AMD EPYC), summing to 41 s.", "r²SCAN+SOC single point with band energies (8 atoms, 50 k-points, with a search for the band edges over many further k-points): 14 s on 16 vCPUs (AMD EPYC).", "Together these used 7.8 vCPU-minutes."]}}